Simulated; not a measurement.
{"formula": "K3MnCr2Se6", "space_group": "C2/m", "property": "magnetic ground state among collinear orders", "method": {"name": "r²SCAN", "program": "dft", "known_error": "On metals of V to Ni other than oxides and halides in our tests, it told rightly whether a magnet has a net moment or is an antiferromagnet in 82 of 96, made strong magnets' net moments 14% too large on average, and gave moments to 13 of 22 that have no magnetic order. Its competing phases and elements may have used any of our builds. Put on one zero, their energies agreed within 0.13 meV per atom in nine of ten, but about one magnetic run in fifty ended in another state."}, "notes": ["The moments are spins alone, and a site's is that within a sphere whose radius is about 0.4 of its atom's shortest bond.", "A label such as Se1 counts that element's sites, in the structure's order.", "The polarisation is averaged over about 0.1 eV.", "Without a U, r²SCAN can turn an insulating sulfide or selenide with moments into a metal, as r²SCAN did GaV₄S₈ in our tests, though most such metals had no gap in HSE06 either.", "r²SCAN can give a metal moments that are too large, or that the real one lacks, and can choose the wrong order."], "caution": "Some of these results are doubtful; see the notes after them.", "values": {"magnetic_order": "ferromagnetic", "kind_of_order_is_decided_in_this_method": false, "net_moment_μB_per_formula_unit": 10.0, "magnetisation_T": 0.41, "site_moments_μB": {"Mn": 3.97, "Cr": 2.99, "Se1": -0.14, "Se2": -0.08}, "spin_polarisation_at_fermi_level_percent": 100, "whole_band_gap_of_the_insulating_spin_eV": 1.96, "list_of_orders": [{"order": "parallel spins", "energy_meV_per_magnetic_atom": 0}, {"order": "spins opposed in none of the Cr–Cr pairs at 3.82 Å, none at 3.92 Å and all of the Mn–Mn pairs at 7.72 Å", "energy_meV_per_magnetic_atom": 1.0}, {"order": "spins opposed in half of the Cr–Cr pairs at 3.82 Å, none at 3.92 Å and none of the Mn–Mn pairs at 7.72 Å", "energy_meV_per_magnetic_atom": 11.8}, {"order": "spins opposed in all of the Cr–Cr pairs at 3.82 Å, none at 3.92 Å and all of the Mn–Mn pairs at 7.72 Å", "energy_meV_per_magnetic_atom": 28}, {"order": "Cr opposed to Mn", "energy_meV_per_magnetic_atom": 41}]}, "structure": {"cell": {"a": 6.635, "b": 11.645, "c": 7.717, "beta": 106.22}, "sites": [["K", "2a", 0, 0, 0], ["K", "4g", 0, 0.3367, 0], ["Mn", "2d", 0, 0.5, 0.5], ["Cr", "4h", 0, 0.1684, 0.5], ["Se", "4i", 0.2263, 0, 0.6748], ["Se", "8j", 0.2319, 0.3283, 0.6855]], "relaxed_in": "r²SCAN", "starting_structure": "a calculated one from the Alexandria database"}, "ground_state": {"method": "r²SCAN", "program": "dft", "energy_above_hull_meV_per_atom": 37}, "notes_on_the_results": {"notes": ["By their coarse meshes of k-points, the list's energies can be several meV off.", "The magnetic order is undecided, since the lowest states are too close to rank with confidence. One of them has opposed spins and no net moment, and the values are for another.", "This is the lowest state found from 15 collinear starts. The list's distances and energies, per Mn or Cr atom, are from rougher runs with fewer k-points, on the structure relaxed from parallel spins. With the full k-points, and relaxed only where that promised a gain, the best other state lies 0.6 meV per Mn or Cr atom higher. The list leaves out further states, from +23 up.", "The ground state's Fermi level lies about 0.2 eV below a gap of about 0.8 eV, with 1 hole between them for every 12 atoms. It is a half-metal, with its gap in the minority spin."]}}